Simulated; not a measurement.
{"formula": "SrCo(CO3)2", "space_group": "P-1", "property": "Bader charges", "method": {"name": "r²SCAN+U (U = 2.3 eV on Co), with Bader's analysis of the density", "program": "our DFT code", "known_error": "In our tests on over 100 crystals, our DFT code's and VASP's mean charges of an element differed by 0.01 e in the median, and by about 0.3 e at most, in perchlorates, where our DFT code's match a calculation with all the electrons."}, "notes": ["A Bader charge is not an oxidation state: in a salt it's usually smaller, and in an alloy it also counts how the atoms share the space.", "Our own script averages the atoms' charges, and gives any maximum of the density on a bond between two like atoms of a non-metal or metalloid to those atoms.", "The remaining notes are on the crystal's structure and ground state.", "The crystal's structure is within 0.1 Å of space group R-3.", "In our tests on oxides, the gap in r²SCAN with a U missed measured ones by 0.5 eV on average, and was about as often too wide as too narrow.", "r²SCAN+U can choose the wrong magnetic order, or give one to a crystal that really has none.", "With a U, an order of the d orbitals can distort a crystal far more than it really does."], "values": {"mean_charges_e": {"Sr": 1.71, "Co": 1.51, "C": 2.36, "O": -1.32}, "mean_basin_volumes_Å3": {"Sr": 16.9, "Co": 9.2, "C": 3.2, "O": 13.9}}, "structure": {"cell": {"a": 4.904, "b": 4.908, "c": 6.219, "alpha": 90.47, "beta": 112.91, "gamma": 119.58}, "sites": [["Sr", "1a", 0, 0, 0], ["Co", "1g", 0, 0.5, 0.5], ["C", "2i", 0.4783, 0.2378, 0.7183], ["O", "2i", 0.2352, 0.5293, 0.2756], ["O", "2i", 0.2485, 0.2903, 0.7236], ["O", "2i", 0.4325, 0.9569, 0.7242]], "relaxed_in": "r²SCAN+U (U = 2.3 eV on Co)", "starting_structure": "a guess, made by putting other elements into a known structure and scaling its cell"}, "ground_state": {"method": "r²SCAN+U", "program": "our DFT code", "energy_above_hull_meV_per_atom": 26, "magnetic_order": "antiferromagnetic"}, "notes_on_the_results": {"notes": ["The remaining notes are on the crystal's structure and ground state.", "The crystal's relaxation began in space group R-3 with 10 atoms in the primitive cell, and didn't keep that symmetry."]}, "run_times": {"this_property": ["Our DFT code, r²SCAN+U single point with Bader charges (20 atoms, 180 k-points, spin-polarised): 41 s on 16 vCPUs (AMD EPYC)."]}}